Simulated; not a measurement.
{"formula": "C4H14N2O6P2Zn2", "space_group": "P2_1/c", "property": "electric field gradients and quadrupole couplings", "method": {"name": "r²SCAN+rVV10", "program": "dft", "known_error": "In our tests on 74 crystals, 83 quadrupole couplings of various elements lay typically 10% from the measured ones, and within 25% four times in five, though small ones can be far off."}, "notes": ["The gradients are for atoms at rest. Vzz is the tensor's principal value of largest size. A coupling is the size of eQVzz/h, for the isotope's tabulated quadrupole moment Q (Stone, IAEA, INDC(NDS)-0833, 2021). A site's number counts its element's sites in the structure's order.", "Our tests had no ²H, and no ¹⁴N in a molecule. Where water or a CH₃, NH₃ or NH₄ group turns, a measured coupling is an average, and can be far smaller.", "The remaining notes are on the crystal's structure and ground state.", "The gap in r²SCAN+rVV10 is typically 20 to 30% too narrow, by our tests."], "caution": "Some of these results are doubtful; see the notes after them.", "values": {"sites": {"N": {"Vzz_1e21_V_per_m2": -5.31, "asymmetry": 0.45, "Vzz_axis": "at 64° to the line to its nearest atom, an H", "isotope": "14N", "quadrupole_coupling_size_MHz": 2.62, "highest_NQR_line_MHz": 2.26}, "H1": {"Vzz_1e21_V_per_m2": 3.33, "asymmetry": 0.06, "isotope": "2H", "quadrupole_coupling_size_MHz": 0.23, "highest_NQR_line_MHz": 0.176}, "H2": {"Vzz_1e21_V_per_m2": 3.19, "asymmetry": 0.09, "isotope": "2H", "quadrupole_coupling_size_MHz": 0.22, "highest_NQR_line_MHz": 0.17}, "H3": {"Vzz_1e21_V_per_m2": 1.72, "asymmetry": 0.01, "isotope": "2H", "quadrupole_coupling_size_MHz": 0.119, "highest_NQR_line_MHz": 0.089}, "H4": {"Vzz_1e21_V_per_m2": 2.77, "asymmetry": 0.07, "isotope": "2H", "quadrupole_coupling_size_MHz": 0.192, "highest_NQR_line_MHz": 0.147}, "H5": {"Vzz_1e21_V_per_m2": 2.7, "asymmetry": 0.04, "isotope": "2H", "quadrupole_coupling_size_MHz": 0.187, "highest_NQR_line_MHz": 0.142}, "H6": {"Vzz_1e21_V_per_m2": 2.66, "asymmetry": 0.05, "isotope": "2H", "quadrupole_coupling_size_MHz": 0.184, "highest_NQR_line_MHz": 0.14}, "H7": {"Vzz_1e21_V_per_m2": 2.66, "asymmetry": 0.02, "isotope": "2H", "quadrupole_coupling_size_MHz": 0.184, "highest_NQR_line_MHz": 0.139}, "Zn": {"Vzz_1e21_V_per_m2": -3.82, "asymmetry": 0.77, "isotope": "67Zn", "quadrupole_coupling_size_MHz": 11.3, "highest_NQR_line_MHz": 3.1}, "C1": {"Vzz_1e21_V_per_m2": 2.92, "asymmetry": 0.2}, "C2": {"Vzz_1e21_V_per_m2": 0.54, "asymmetry": 0.93}, "P": {"Vzz_1e21_V_per_m2": -0.82, "asymmetry": 0.71}, "O1": {"Vzz_1e21_V_per_m2": 8.38, "asymmetry": 0.49, "isotope": "17O", "quadrupole_coupling_size_MHz": 5.19, "highest_NQR_line_MHz": 1.49}, "O2": {"Vzz_1e21_V_per_m2": 8.12, "asymmetry": 0.53, "isotope": "17O", "quadrupole_coupling_size_MHz": 5.03, "highest_NQR_line_MHz": 1.44}, "O3": {"Vzz_1e21_V_per_m2": 8.68, "asymmetry": 0.38, "isotope": "17O", "quadrupole_coupling_size_MHz": 5.37, "highest_NQR_line_MHz": 1.57}}}, "structure": {"cell": {"a": 8.289, "b": 8.046, "c": 7.929, "beta": 94.73}, "sites": [["N", "4e", 0.2113, 0.1457, 0.4383], ["H", "4e", 0.1434, 0.2515, 0.4301], ["H", "4e", 0.2077, 0.1064, 0.5606], ["H", "4e", 0.3497, 0.6587, 0.3679], ["H", "4e", 0.372, 0.2415, 0.2749], ["H", "4e", 0.3864, 0.5918, 0.1105], ["H", "4e", 0.4224, 0.2103, 0.9892], ["H", "4e", 0.4588, 0.5445, 0.8129], ["Zn", "4e", 0.1014, 0.5264, 0.7868], ["C", "4e", 0.3786, 0.1904, 0.4027], ["C", "4e", 0.4944, 0.0437, 0.4146], ["P", "4e", 0.1973, 0.6146, 0.419], ["O", "4e", 0.0945, 0.7286, 0.9213], ["O", "4e", 0.1282, 0.0121, 0.7873], ["O", "4e", 0.2301, 0.5375, 0.5938]], "relaxed_in": "r²SCAN+rVV10", "starting_structure": "a measured one from the Crystallography Open Database"}, "ground_state": {"method": "r²SCAN+rVV10", "program": "dft", "energy_above_hull_meV_per_atom": 63, "magnetic_order": "none"}, "notes_on_the_results": {"notes": ["By Löwdin's projections, N's p orbital along the axis of Vzz holds 1.68 electrons, and the two across it 1.30 each on average. These counts move charge from anions to cations, so they compare only between sites with like neighbours, and to about 0.03 electron. In our tests such counts followed large changes of a gradient, but not always those of about 10%.", "Where the asymmetry is near 1, Vzz's sign and axis say little.", "The remaining notes are on the crystal's structure and ground state.", "Its volume ends 6% smaller than in the measured structure from which it began."]}, "run_times": {"this_property": ["r²SCAN+rVV10 single point with electric field gradients (60 atoms, 90 k-points): 19 s on 16 vCPUs (AMD EPYC).", "r²SCAN+rVV10 single point (60 atoms, 90 k-points): 36 s on 16 vCPUs (AMD EPYC).", "Together these used 15 vCPU-minutes."]}}